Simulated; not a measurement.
{"material": "amorphous SiO₂/largely crystalline HfO₂ with an oxide layer of 75% Sr and 25% Ti", "family": "dipole layers between amorphous silica and largely crystalline hafnia", "design": {"dopant": "Ti", "codopant": "Sr", "share": 75}, "added_cations_1e14_per_cm2": {"Sr": 5.44, "Ti": 1.81}, "method": "Learned potentials made this structure. NEP89 quenched the two films, and PET-MAD relaxed them, and then, with every mass set to 25 u, melted the middle of the stack at 5000 K, held it at 3200 K for 4.5 ps, cooled it to 1400 K in 9 ps and then to 100 K, and relaxed it. r²SCAN at 500 eV (PAW, Γ point, dipole correction) then relaxed it for up to 12 steps, towards 0.12 eV/Å. Atoms tagged 0 stayed where the potentials put them, and those tagged 2 moved as one body. The undoped stacks' and crystalline oxides' values were calculated beforehand in the DFT code, with the same PAW files. A threshold shift is the vacuum step of a blank, which is the same stack with a layer of HfO₂, less this stack's.", "check_against_measurements": "This method missed its check: for six elements, differences between mean shifts were 0.32 V off, where 0.25 was allowed and predicting no change gives 0.44. That supports a large change's direction, and not its size. The other quantities are unchecked. Measured with Sr alone, in other stacks: the most negative of five caps of unknown dose (Kirsch et al., Applied Physics Letters, 2008), whose shifts were 0.25 to 0.6 V in size (Sivasubramani et al., VLSI Symposium 2007). Measured with Ti alone, in other stacks: about +0.25 V for 1 nm of its oxide (Maeng et al., Applied Physics Letters 96, 082905, 2010).", "limits": "There is no silicon channel, gate metal or fixed charge, and the layer was put at the interface by hand. The potentials have no explicit long-range electrostatics. PET-MAD's energies favour large dipoles more than r²SCAN's do, so it probably exaggerates differences between layers. The slab's free faces can set its gap. The melt's height is fixed by an assumed volume for each oxide, which the added thickness mostly repeats.", "note": "This is one small glass. Its step scatters from glass to glass by 0.6 to 1.2 V, depending on the layer, so only the mean of many is a prediction. A state's shares are as the DFT code divides it among the atoms, and another division would give other shares.", "zero_of_the_shifts": "The blank only adds HfO₂ to HfO₂, which should shift nothing, yet its vacuum step lies 0.26 ± 0.05 V from that of the stack with no layer, for an unknown cause. So the zero of these shifts is unsure by about that much, and those from the blank were mostly more negative than the measured ones.", "threshold_shift_of_all_cells_V": {"mean": -0.927, "standard_error": 0.08, "cells": 128, "mean_from_the_stack_with_no_layer": -0.662}, "r2SCAN": {"vacuum_step_hafnia_less_silica_eV": 0.476, "slab_gap_eV": 3.035, "highest_filled_state_shares": {"O": 0.95, "Si": 0.02, "Hf": 0.01, "Ti": 0.0, "Sr": 0.02}, "lowest_empty_state_shares": {"O": 0.7, "Si": 0.25, "Hf": 0.0, "Ti": 0.01, "Sr": 0.04}, "threshold_shift_V": -1.845, "largest_force_left_eV_per_angstrom": 0.079, "dopants": {"Sr": {"effective_coordination_number": 5.13, "oxygen_bond_angstrom": 2.505, "share_of_its_oxygens_on_Si": 0.46, "share_of_its_oxygens_on_Hf": 0.57}, "Ti": {"effective_coordination_number": 3.94, "oxygen_bond_angstrom": 1.834, "share_of_its_oxygens_on_Si": 0.44, "share_of_its_oxygens_on_Hf": 0.33}}, "Si_O_Si_bridges": 43, "oxygens_on_one_Si": 10, "O_O_bonds": 0}, "structure_from_the_learned_potentials": {"cell_angstrom": [10.5, 10.5, 29.0], "elements": "O O Si O O O O Si Si O O Si O O O Si O O Si Si Si O O Si O O O Si O O Si Si O O O O O Si Si O O O Si Si O O Si O O Si O O O O O O O O O Si O Si Si O O O O Si Si O O Si Hf O O O Hf Hf O O O Hf O Hf O Hf Hf O O Hf Hf O O O O Hf O O O O Hf Hf O Hf Hf O O O O O O O O O Hf Hf Hf Hf O O O O O Hf O O Hf O O O O Hf O O O Hf Hf O O O Hf O O O Ti Sr O Sr Sr O O O Ti O Sr O Sr O O O O Sr", "tags": "100010111010110001101101111100110011101101010001000101011110010100001000112212121111212222222122211212122112112211121222122111111112122211221221111111111111111111", "positions_angstrom": [[9.003, 0.024, 11.3], [0.514, 7.755, 8.015], [7.578, 5.099, 6.054], [5.448, 2.96, 7.408], [0.472, 9.442, 10.111], [6.96, 9.418, 5.837], [9.614, 7.968, 12.103], [9.097, 3.712, 12.542], [1.852, 10.322, 9.959], [1.35, 4.02, 5.47], [5.787, 7.413, 18.134], [0.034, 3.964, 6.454], [0.962, 1.232, 10.228], [0.265, 6.063, 16.58], [3.249, 5.728, 5.7], [6.077, 6.374, 8.308], [7.47, 6.648, 5.48], [9.976, 6.293, 9.893], [10.024, 0.308, 10.095], [3.808, 7.034, 6.464], [6.773, 2.61, 11.382], [8.332, 3.08, 11.198], [5.039, 7.69, 5.635], [6.116, 9.265, 13.858], [1.252, 6.536, 11.879], [4.931, 9.265, 12.668], [6.081, 1.978, 10.042], [5.032, 4.935, 10.668], [6.71, 7.757, 7.741], [0.316, 5.029, 7.645], [5.378, 0.778, 9.219], [9.225, 6.715, 16.405], [4.504, 6.445, 7.838], [2.979, 3.756, 7.541], [6.565, 1.531, 12.515], [2.906, 10.433, 11.202], [0.018, 3.106, 12.925], [4.164, 3.02, 8.365], [10.104, 6.542, 11.499], [7.546, 9.184, 13.069], [4.05, 3.232, 5.217], [2.021, 6.14, 9.434], [5.555, 2.891, 5.802], [9.068, 9.457, 12.608], [9.461, 0.794, 8.648], [3.743, 1.508, 8.773], [9.966, 0.881, 7.118], [5.098, 9.918, 10.06], [0.534, 10.145, 6.806], [2.902, 4.169, 5.95], [2.411, 9.718, 8.545], [5.958, 6.045, 9.902], [6.595, 4.036, 5.29], [5.937, 4.056, 11.677], [0.008, 2.388, 6.842], [6.073, 0.118, 14.753], [3.749, 5.562, 11.469], [7.991, 3.478, 13.732], [3.366, 7.994, 10.875], [0.559, 6.25, 8.656], [9.084, 4.483, 5.888], [4.17, 9.353, 11.274], [1.488, 8.949, 7.46], [4.313, 3.928, 9.663], [8.576, 0.774, 6.308], [6.12, 1.372, 5.627], [6.996, 5.216, 7.589], [7.029, 0.372, 6.563], [2.583, 6.57, 10.903], [2.605, 8.134, 6.574], [6.599, 0.377, 8.187], [6.583, 7.89, 6.116], [1.42, 2.054, 18.39], [2.845, 9.077, 19.933], [6.418, 5.595, 23.775], [1.498, 0.347, 21.969], [3.984, 3.987, 19.654], [2.61, 9.094, 22.251], [3.008, 6.984, 17.95], [9.275, 3.845, 21.77], [5.613, 3.537, 18.567], [1.412, 5.601, 18.35], [8.012, 2.129, 20.067], [9.4, 3.858, 19.631], [3.975, 2.097, 23.739], [1.984, 9.095, 17.974], [0.023, 0.344, 23.356], [4.028, 0.348, 21.775], [9.224, 2.097, 23.73], [2.612, 2.097, 22.26], [7.859, 5.594, 22.247], [9.222, 5.6, 23.726], [6.419, 9.09, 23.775], [0.242, 3.802, 18.051], [1.166, 2.095, 23.783], [5.274, 0.341, 23.36], [4.026, 3.844, 21.776], [2.68, 3.843, 18.125], [5.555, 0.804, 18.219], [6.745, 3.842, 21.968], [4.388, 7.472, 19.626], [5.273, 7.342, 23.353], [8.416, 6.794, 17.878], [5.273, 3.843, 23.361], [7.861, 2.094, 22.253], [5.578, 5.521, 16.523], [1.36, 9.415, 16.02], [1.496, 3.845, 21.97], [5.144, 2.847, 14.548], [5.375, 9.161, 20.026], [9.273, 7.344, 21.764], [6.746, 0.343, 21.966], [2.744, 5.602, 20.12], [3.91, 9.102, 16.972], [4.388, 7.244, 16.309], [0.021, 3.845, 23.358], [6.59, 5.468, 18.271], [2.609, 5.596, 22.253], [1.165, 5.597, 23.777], [9.277, 0.348, 21.768], [2.173, 0.864, 14.216], [4.024, 7.342, 21.769], [6.418, 2.091, 23.779], [4.226, 0.212, 19.611], [8.535, 9.052, 20.022], [8.115, 3.954, 18.038], [9.407, 0.406, 19.646], [3.165, 6.763, 14.936], [5.282, 5.64, 19.841], [9.255, 8.196, 15.836], [2.858, 0.596, 18.067], [0.02, 7.344, 23.35], [0.083, 5.52, 19.879], [1.492, 7.345, 21.958], [3.976, 9.093, 23.725], [7.859, 9.094, 22.245], [7.053, 2.12, 18.081], [3.08, 2.104, 20.113], [6.743, 7.344, 21.958], [1.167, 9.092, 23.775], [9.393, 7.216, 19.665], [9.225, 9.095, 23.721], [3.974, 5.597, 23.731], [8.043, 5.593, 20.125], [6.625, 2.02, 14.38], [6.392, 5.373, 14.337], [7.36, 2.191, 16.082], [9.525, 3.558, 15.912], [4.026, 0.87, 15.991], [5.886, 8.013, 14.86], [0.573, 10.465, 18.701], [8.443, 5.661, 15.48], [0.75, 0.33, 15.115], [9.308, 5.361, 12.269], [0.983, 7.463, 14.585], [0.097, 2.149, 19.917], [7.223, 9.163, 17.179], [8.397, 0.587, 17.984], [10.082, 10.072, 13.699], [0.675, 1.645, 16.407], [0.585, 7.69, 18.687], [2.119, 2.279, 12.383]]}, "structure_after_r2SCAN": {"cell_angstrom": [10.5, 10.5, 29.0], "elements": "O O Si O O O O Si Si O O Si O O O Si O O Si Si Si O O Si O O O Si O O Si Si O O O O O Si Si O O O Si Si O O Si O O Si O O O O O O O O O Si O Si Si O O O O Si Si O O Si Hf O O O Hf Hf O O O Hf O Hf O Hf Hf O O Hf Hf O O O O Hf O O O O Hf Hf O Hf Hf O O O O O O O O O Hf Hf Hf Hf O O O O O Hf O O Hf O O O O Hf O O O Hf Hf O O O Hf O O O Ti Sr O Sr Sr O O O Ti O Sr O Sr O O O O Sr", "tags": "100010111010110001101101111100110011101101010001000101011110010100001000112212121111212222222122211212122112112211121222122111111112122211221221111111111111111111", "positions_angstrom": [[8.893, -0.005, 11.184], [0.514, 7.755, 8.015], [7.578, 5.099, 6.054], [5.448, 2.96, 7.408], [0.469, 9.449, 10.105], [6.96, 9.418, 5.837], [9.556, 7.986, 12.047], [9.046, 3.732, 12.426], [1.834, 10.35, 9.949], [1.35, 4.02, 5.47], [5.524, 7.532, 17.907], [0.034, 3.964, 6.454], [0.931, 1.246, 10.211], [-0.025, 6.193, 16.339], [3.249, 5.728, 5.7], [6.077, 6.374, 8.308], [7.47, 6.648, 5.48], [9.944, 6.306, 9.846], [10.007, 0.306, 10.089], [3.808, 7.034, 6.464], [6.783, 2.634, 11.286], [8.321, 3.131, 11.04], [5.039, 7.69, 5.635], [6.037, 9.271, 13.779], [1.204, 6.569, 11.821], [4.846, 9.284, 12.618], [6.038, 2.033, 9.957], [5.008, 4.956, 10.646], [6.71, 7.757, 7.741], [0.316, 5.029, 7.645], [5.365, 0.779, 9.207], [8.93, 6.838, 16.146], [4.504, 6.445, 7.838], [2.979, 3.756, 7.541], [6.617, 1.482, 12.35], [2.896, 10.471, 11.166], [-0.044, 3.109, 12.811], [4.164, 3.02, 8.365], [10.058, 6.567, 11.45], [7.426, 9.157, 12.935], [4.05, 3.232, 5.217], [2.016, 6.123, 9.419], [5.555, 2.891, 5.802], [8.943, 9.47, 12.517], [9.461, 0.794, 8.648], [3.743, 1.508, 8.773], [9.966, 0.881, 7.118], [5.084, 9.915, 10.022], [0.534, 10.145, 6.806], [2.902, 4.169, 5.95], [2.411, 9.718, 8.545], [5.951, 6.068, 9.896], [6.595, 4.036, 5.29], [5.924, 4.059, 11.615], [0.008, 2.388, 6.842], [6.008, 0.147, 14.641], [3.732, 5.593, 11.449], [7.885, 3.494, 13.552], [3.319, 8.018, 10.803], [0.559, 6.25, 8.656], [9.084, 4.483, 5.888], [4.125, 9.37, 11.223], [1.488, 8.949, 7.46], [4.282, 3.972, 9.63], [8.576, 0.774, 6.308], [6.12, 1.372, 5.627], [6.996, 5.216, 7.589], [7.029, 0.372, 6.563], [2.554, 6.593, 10.888], [2.605, 8.134, 6.574], [6.599, 0.377, 8.187], [6.583, 7.89, 6.116], [1.199, 2.215, 18.204], [2.592, 9.241, 19.698], [6.125, 5.768, 23.53], [1.206, 0.52, 21.724], [3.716, 4.16, 19.423], [2.317, 9.267, 22.006], [2.735, 7.142, 17.713], [8.983, 4.018, 21.526], [5.371, 3.676, 18.41], [1.144, 5.764, 18.132], [7.742, 2.287, 19.827], [9.145, 4.021, 19.41], [3.683, 2.27, 23.494], [1.73, 9.247, 17.76], [-0.269, 0.516, 23.111], [3.736, 0.52, 21.53], [8.932, 2.269, 23.486], [2.32, 2.269, 22.015], [7.567, 5.767, 22.002], [8.93, 5.772, 23.482], [6.127, 9.263, 23.531], [0.008, 3.952, 17.851], [0.874, 2.268, 23.538], [4.982, 0.514, 23.115], [3.734, 4.017, 21.531], [2.443, 4.019, 17.874], [5.32, 0.954, 18.009], [6.453, 4.015, 21.723], [4.12, 7.627, 19.403], [4.98, 7.514, 23.109], [8.152, 6.949, 17.631], [4.981, 4.016, 23.116], [7.569, 2.266, 22.008], [5.265, 5.578, 16.352], [1.078, 9.56, 15.836], [1.204, 4.018, 21.725], [4.933, 2.821, 14.166], [5.116, 9.317, 19.762], [8.981, 7.516, 21.519], [6.453, 0.516, 21.721], [2.458, 5.772, 19.872], [3.662, 9.225, 16.709], [4.143, 7.338, 16.1], [-0.272, 4.017, 23.114], [6.328, 5.61, 18.081], [2.317, 5.769, 22.008], [0.873, 5.77, 23.532], [8.985, 0.521, 21.524], [2.073, 0.945, 14.065], [3.731, 7.515, 21.524], [6.126, 2.264, 23.535], [3.963, 0.369, 19.395], [8.268, 9.225, 19.733], [7.869, 4.107, 17.813], [9.158, 0.574, 19.405], [2.97, 6.881, 14.668], [5.002, 5.799, 19.633], [8.967, 8.301, 15.538], [2.627, 0.737, 17.833], [-0.272, 7.517, 23.106], [-0.197, 5.694, 19.644], [1.2, 7.518, 21.714], [3.684, 9.265, 23.481], [7.567, 9.266, 22.0], [6.802, 2.281, 17.895], [2.778, 2.274, 19.855], [6.451, 7.517, 21.713], [0.875, 9.264, 23.531], [9.117, 7.381, 19.423], [8.932, 9.268, 23.476], [3.682, 5.77, 23.486], [7.764, 5.763, 19.875], [6.469, 2.041, 14.185], [6.126, 5.346, 14.209], [7.074, 2.393, 15.874], [9.306, 3.696, 15.756], [3.882, 0.966, 15.828], [5.748, 8.038, 14.769], [0.341, 10.628, 18.492], [8.146, 5.746, 15.274], [0.588, 0.504, 14.923], [9.278, 5.375, 12.193], [0.776, 7.624, 14.425], [-0.162, 2.31, 19.698], [6.97, 9.298, 17.065], [8.183, 0.788, 17.723], [9.936, 10.172, 13.556], [0.479, 1.813, 16.188], [0.312, 7.852, 18.44], [2.158, 2.453, 12.366]]}, "run_times": ["melt and quench of 2 cells with the learned potential PET-MAD, 64 runs (162 atoms): 2,042 to 5,028 s each on 4 vCPUs (AMD EPYC, Intel Xeon).", "r²SCAN relaxation, 128 runs (162 atoms): 118 to 1,230 s each on 16 vCPUs (AMD EPYC, Intel Xeon).", "HSE06 single point, 4 runs (162 atoms): 370 to 527 s each on 16 vCPUs (AMD EPYC)."]}